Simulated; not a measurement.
{"formula": "CsTmCdTe3", "space_group": "Cmcm", "property": "an insulator's quasiparticle gap, as photoemission measures it", "method": {"name": "G₀W₀, starting from the crystal as relaxed in r²SCAN+rVV10", "program": "dft", "settings": {"start": "r²SCAN"}, "as_run": ["G₀W₀ from r²SCAN, by the DFT code, on the structure that r²SCAN+rVV10 relaxed in the DFT code, with the screening's full dependence on frequency and without spin–orbit coupling or phonons."], "by_quantity": ["band gap, least direct gap: G₀W₀ from r²SCAN"], "in_general": "One step of many-body perturbation theory corrects a starting functional's band edges for screened exchange and correlation. Excitons, phonons and spin–orbit coupling, which usually lower absorption edges, are left out. Started from r²SCAN it averaged 0.1 eV above 24 simple solids' measured gaps, and started from HSE06 0.3, scattering by 0.2. From r²SCAN, shallow filled d levels left gaps too narrow, by 1.4 eV in CuCl and 0.5 in ZnO, probably partly because our basis is incomplete. The DFT code calculates the quasiparticle levels. Our own scripts extrapolate them in plane waves and k-points, interpolate the corrections onto the crystal's denser bands, and for heavy atoms may estimate spin–orbit coupling from its effect in r²SCAN.", "caveats": ["Our PAW files hold the 4f electrons of Tm in the core, as those of a trivalent ion, so its 4f moments and levels are left out unless a method treats that shell by name."]}, "notes": ["G₀W₀ from r²SCAN, by the DFT code, on the structure that r²SCAN+rVV10 relaxed in the DFT code, with the screening's full dependence on frequency and without spin–orbit coupling or phonons.", "The 4f electrons of Tm are held in the core, so this is the gap between the other bands, and any 4f level inside it is missed. There is no harder PAW file with that core, so every run has the usual one for Tm. Spin–orbit coupling on Te can narrow the gap by tenths of an eV or more where its p or d states form a band edge, above all a degenerate one, and any change that the coupling has been found to make in this crystal's gap by another method is a guide to how much."], "values": {"band_gap_by_G₀W₀_from_r²SCAN_in_eV": 2.89, "least_direct_gap_by_G₀W₀_from_r²SCAN_in_eV": 2.93, "excess_of_the_least_direct_gap_over_the_band_gap_by_G₀W₀_from_r²SCAN_in_eV": 0.04}, "structure": {"cell": {"a": 4.453, "b": 16.736, "c": 11.683}, "sites": [["Cs", "4c", 0, 0.2509, 0.25], ["Tm", "4a", 0, 0, 0], ["Cd", "4c", 0, 0.5418, 0.25], ["Te", "4c", 0, 0.9363, 0.25], ["Te", "8f", 0, 0.3766, 0.5427]], "relaxed_in": "r²SCAN+rVV10", "starting_structure": "a measured one from the Crystallography Open Database"}, "notes_on_the_results": {"notes": ["Band gap by G₀W₀: 2.89 eV, indirect, from Γ to the zone-boundary point k = (0, 1, 0). The least direct gap is 2.93 eV, at Γ. Other k-points, in another valley or along a flat band, lie so near an edge in energy that whether the gap is direct is too close to tell. Taken at face value, the conduction band is 0.04 eV higher at Γ than at the zone-boundary point k = (0, 1, 0). Here k is in the reciprocal axes of the conventional cell.", "In r²SCAN without rVV10, G₀W₀'s two edge states lie 1.88 eV apart. With bare exact exchange in place of r²SCAN's exchange and correlation they would lie 7.6 eV apart, so screening takes back 4.7 eV. The quasiparticles' weights Z are 0.78 at the top and 0.79 at the bottom.", "Convergence: 12 k-points, with the screening and the empty bands cut off at 100 eV, give an unconverged 2.63 eV. Extrapolating the mesh, from 6 and 12 points, changes that by +0.05 eV. Extrapolating the basis, by runs with harder PAW files and cutoffs of up to 260 eV on a coarser mesh, and by a remainder that is fitted to higher cutoffs in small cells, changes it by +0.21 eV. The numerical error is about ±0.07 eV, mostly from the basis."], "on_the_method": {"caveats": ["The numerical error is about ±0.07 eV, mostly from the basis."], "uncertainty_of_the_calculation": {"band gap": "0.07 eV"}}}, "run_times": {"this_calculation": ["G₀W₀@r²SCAN quasiparticle energies with their ground state, 3 runs (12 atoms): from 40 s (4 k-points, 1,077 bands, 100 eV screening cutoff) to 1.8 min (4 k-points, 1,152 bands, 105 eV screening cutoff) on 4 vCPUs, summing to 3.5 min.", "G₀W₀@r²SCAN quasiparticle energies with their ground state, 2 runs (12 atoms): 41 s (12 k-points, 1,077 bands, 100 eV screening cutoff) and 86 s (4 k-points, 2,183 bands, 165 eV screening cutoff) on 16 vCPUs (Intel Xeon).", "G₀W₀@r²SCAN quasiparticle energies with their ground state (12 atoms, 4 k-points, 4,233 bands, 260 eV screening cutoff): 4.1 min on 60 vCPUs (AMD EPYC).", "r²SCAN+rVV10 single point with band energies (12 atoms, 24 k-points, bands at 4 k-points): 11 s on 4 vCPUs (AMD EPYC).", "Together these used 4.9 vCPU-hours."]}}